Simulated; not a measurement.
{"formula": "Rb4Np3ZrS8", "space_group": "R-3m", "property": "magnetic ground state among collinear orders", "method": {"name": "r²SCAN+rVV10", "program": "dft", "known_error": "On compounds of Ce, Yb and the actinides in our tests, it told rightly whether a magnet has a net moment or is an antiferromagnet in 29 of 41, and gave moments to 30 of 43 that have no magnetic order."}, "notes": ["The moments are spins alone, and a site's is that within a sphere whose radius is about 0.4 of its atom's shortest bond.", "A label such as S1 counts that element's sites, in the structure's order.", "The values with spin–orbit coupling rest on a further run, with no atom moved and the spins started along c. All the others leave it out. A small change in an actinide's spin doesn't show that the coupling matters little.", "A partly filled 5f shell has several states in r²SCAN, and a calculation can end in one that is up to 0.1 eV per atom above the lowest, with another gap and another ranking of the magnetic orders. In our tests, r²SCAN's volumes for metals with moments on uranium, plutonium or americium ran from 6% too small to 15% too large.", "The moments on neptunium are the spins alone, without the orbital moment, which opposes the spin and is usually as large or larger. The real moments on neptunium, and their order, may be quite different, and in many such metals they vanish.", "DFT can miss strong correlation in the 5f bands of neptunium, so the real states at the Fermi level may be quite different.", "r²SCAN+rVV10 can give a metal moments that are too large, or that the real one lacks, and can choose the wrong order."], "caution": "Some of these results are doubtful; see the notes after them.", "structure": {"cell": {"a": 8.125, "c": 22.833}, "sites": [["Rb", "3a", 0, 0, 0], ["Rb", "9e", 0.5, 0, 0], ["Np", "9d", 0.5, 0, 0.5], ["Zr", "3b", 0, 0, 0.5], ["S", "6c", 0, 0, 0.2334], ["S", "18h", 0.1577, 0.8423, 0.5645]], "relaxed_in": "r²SCAN+rVV10", "starting_structure": "a calculated one from the Alexandria database"}, "values": {"magnetic_order": "antiferromagnetic", "kind_of_order_is_decided_in_this_method": false, "net_moment_μB_per_formula_unit": 0.0, "site_moments_μB": {"Np": [3.64, -3.64], "Zr": [0.36, -0.36], "S1": [0.04, -0.04]}, "with_spin_orbit": {"sizes_of_spin_moments_μB": {"Np": 3.49, "Zr": 0.4}, "net_spin_moment_μB_per_formula_unit": 0.07}, "without_it_on_the_same_k_points": {"sizes_of_spin_moments_μB": {"Np": 3.65, "Zr": 0.36}, "net_spin_moment_μB_per_formula_unit": 0.0}, "list_of_orders": [{"order": "parallel spins", "energy_meV_per_magnetic_atom": 0}, {"order": "the ground state's order (spins opposed in none of the Np–Np pairs at 4.06 Å and all at 7.96 Å)", "energy_meV_per_magnetic_atom": 0.6}, {"order": "spins opposed in 1/3 of the Np–Np pairs at 4.06 Å and 1/3 at 7.96 Å (0.2 μB on Zr)", "energy_meV_per_magnetic_atom": 17.7}, {"order": "spins opposed in 2/3 of the Np–Np pairs at 4.06 Å and 1/3 at 7.96 Å (0.2 μB on Zr)", "energy_meV_per_magnetic_atom": 34}]}, "ground_state": {"method": "r²SCAN+rVV10", "program": "dft", "energy_above_hull_meV_per_atom": 23}, "notes_on_the_results": {"notes": ["By their coarse meshes of k-points, the list's energies can be several meV off.", "The magnetic order is undecided, since the lowest states are too close to rank with confidence. One of them has a net moment of 13.0 μB per formula unit, and the values are for another. Spins are parallel out to 7.04 Å, and opposed in all of the Np–Np pairs at 7.96 Å and in all of the Np–Zr pairs at 7.96 Å. The spins form alternating (001) layers, 7.6 Å apart.", "This is the lowest state found from nine collinear starts. The list's distances and energies, per Np or Zr atom, are from rougher runs with fewer k-points, on the structure relaxed from parallel spins. With the full k-points, and relaxed only where that promised a gain, this state lies 2.6 meV per Np or Zr atom below parallel spins. Relaxing this order promised next to no gain, so its structure is the one to which the parallel start relaxed. The list leaves out further states, from +35 up.", "The Zr ions lie on a symmetry axis and, by a rough count from the net moment, may have their d level partly filled, and no run started from a Jahn–Teller distortion that alternates from ion to ion. So r²SCAN+rVV10 could have missed a gap that needs such a distortion, or an order of the orbitals or charges.", "Spin–orbit coupling takes the ground state's density of states at the Fermi level from 0.17 to 0.22 per eV per atom."]}}